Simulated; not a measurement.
{"formula": "NiNb2O6", "space_group": "P1", "property": "surface energy and band edges", "of": {"face": "(1 1 2)", "terminations": ["3 O, with 3 Nb at 1.12 Å beneath it as cut", "3 O, with Nb at 1.05 Å beneath it as cut"]}, "method": {"name": "r²SCAN+U (U = 2.4 eV on Ni) on a slab", "program": "dft"}, "notes": ["The cut breaks 6.6 Ni–O (2.05 to 2.09 Å) and 3.3 Nb–O (1.91 to 2.21 Å) bonds per nm², for the two new faces together.", "The slab's two sides differ, so its energy and stress are their means, and any pair of numbers is in the order of the terminations.", "With a U, the d or f electrons at a face may have several states, and no other was sought.", "The slab is bare and stoichiometric. A learned potential (PET-OMat) chose its cut.", "The remaining notes are on the crystal's structure and ground state.", "In our tests on oxides of divalent Mn or Ni, the gap in r²SCAN with a U was mostly too narrow, by up to 1.8 eV.", "r²SCAN+U can choose the wrong magnetic order, or give one to a crystal that really has none."], "caution": "Some of these results are doubtful; see the notes after them.", "values": {"mean_surface_energy_J_per_m2": null, "ionisation_energy_eV": null, "electron_affinity_eV": null}, "structure": {"cell": {"a": 5.612, "b": 5.613, "c": 7.392, "alpha": 71.95, "beta": 72, "gamma": 71.85}, "sites": [["Ni", "1a", 0, 0, 0], ["Ni", "1a", 0.3181, 0.3188, 0.676], ["Nb", "1a", 0.0201, 0.9939, 0.5262], ["Nb", "1a", 0.3257, 0.3003, 0.1546], ["Nb", "1a", 0.6588, 0.66, 0.8121], ["Nb", "1a", 0.674, 0.636, 0.3203], ["O", "1a", 0.0222, 0.6189, 0.1776], ["O", "1a", 0.0942, 0.093, 0.2145], ["O", "1a", 0.2306, 0.2302, 0.4594], ["O", "1a", 0.3103, 0.7051, 0.5], ["O", "1a", 0.3651, 0.9463, 0.8361], ["O", "1a", 0.423, 0.4236, 0.8777], ["O", "1a", 0.558, 0.5536, 0.1354], ["O", "1a", 0.6204, 0.0175, 0.1785], ["O", "1a", 0.7058, 0.307, 0.5003], ["O", "1a", 0.7749, 0.7731, 0.5305], ["O", "1a", 0.8895, 0.8877, 0.7988], ["O", "1a", 0.9451, 0.3656, 0.836]], "relaxed_in": "r²SCAN+U (U = 2.4 eV on Ni)", "starting_structure": "a calculated one from the Alexandria database", "slab": {"atoms": 108, "thickness_A": 20.1, "surface_cell": {"a": 6.59, "b": 9.27, "gamma": 90.0}}}, "ground_state": {"method": "r²SCAN+U", "program": "dft", "energy_above_hull_meV_per_atom": 62, "magnetic_order": "ferrimagnetic"}, "notes_on_the_results": {"notes": ["As cut, the slab has an electric field inside, from a polar cut or from charge that passes between its sides, and it wasn't relaxed. Another termination of this face needn't have one. Such a field tilts a slab's levels, and makes its energy depend on its thickness. So its figures are unreliable, and none is given as a value.", "The remaining notes are on the crystal's structure and ground state.", "The crystal lies 62 meV per atom above another structure of this formula, a measured one (COD 2002316) in space group Pbcn.", "Its opposed Ni moments are equal, as in an antiferromagnet, and it counts as ferrimagnetic only because no symmetry relates their sites."], "on_the_method": {"known_error": "None applies, since it gives no value."}}, "run_times": {"this_property": ["The learned potential PET-OMat, first guess at the structure, which DFT may not use (18 atoms): 17 s on 4 vCPUs (AMD EPYC).", "The learned potential PET-OMat, screening and relaxations of candidate slabs, 4 runs: from 63 s (at most 96 atoms, 1 face) to 8.6 min (at most 96 atoms, 15 faces) on 16 vCPUs, summing to 15 min.", "r²SCAN+U single point, 13 runs (spin-polarised): from 10 s (18 atoms, 72 k-points) to 34 min (90 atoms, 63 k-points, cell with vacuum) on 16 vCPUs, summing to 1.8 h.", "r²SCAN+U single point (108 atoms, 54 k-points, spin-polarised, cell with vacuum): 23 min on 32 vCPUs (Intel Xeon).", "r²SCAN+U single point with band energies (18 atoms, 48 k-points, bands at 1 k-point, spin-polarised): 19 s on 16 vCPUs (Intel Xeon).", "HSE06 single point with band energies (18 atoms, 48 k-points, bands at 4 k-points, spin-polarised): 2.3 min on 16 vCPUs (Intel Xeon).", "Together these used 45 vCPU-hours.", "These runs were for 4 cuts of its faces together."]}}